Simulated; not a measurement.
{"formula": "ZrMnGe2", "space_group": "P4/nmm", "property": "magnetocrystalline anisotropy and orbital moments", "method": {"name": "r²SCAN with spin–orbit coupling, in the projected form, by second variation, summed by tetrahedra", "program": "dft", "known_error": "On 20 ferromagnetic metals in our tests, given their measured structures and orders, it had the measured easy direction for 16 and the anisotropy constant within a factor of two for 10, but another order can reverse its sign. r²SCAN has no unique form for spins that can tilt. On 60 random magnets with small cells, in the DFT code but with smearing, older PAW data and coarser k-meshes, the spin–orbit part in its multicollinear form, which we trust less, differed from the projected form's by a median of 21%, and had the other sign for 6. In the projected form, second variation came within 10% of self-consistent runs for 56 of the 58 of those that had both."}, "notes": ["In the calculated order, spins are opposed in all of the Mn–Mn pairs at 2.71 Å and in none at 3.83 Å. The real crystal's pattern can be another.", "The anisotropy is for 0 K, and includes the dipolar energy. We haven't tested the orbital moments against measurements.", "An element's sites are numbered as they come in the structure.", "The remaining notes are on the crystal's structure and ground state.", "r²SCAN can give a metal moments that are too large, or that the real one lacks, and can choose the wrong order."], "values": {"anisotropy_constant_MJ_per_m3": 0.76, "anisotropy_energy_meV_per_magnetic_atom": 0.33, "easy_axis": "c", "direction_is_clear_of_the_k_point_error": true, "orbital_moments_μB": {"spins along c": {"Mn": 0.014}, "spins along a": {"Mn": 0.015}}}, "structure": {"origin_choice": 2, "cell": {"a": 3.827, "c": 9.411}, "sites": [["Zr", "2c", 0.25, 0.25, 0.2694], ["Mn", "2a", 0.75, 0.25, 0], ["Ge", "2b", 0.75, 0.25, 0.5], ["Ge", "2c", 0.25, 0.25, 0.8197]], "relaxed_in": "r²SCAN", "starting_structure": "a calculated one from the Alexandria database"}, "ground_state": {"method": "r²SCAN", "program": "dft", "energy_above_hull_meV_per_atom": 5, "magnetic_order": "antiferromagnetic"}, "notes_on_the_results": {"notes": ["Spin–orbit coupling is added to the collinear state by second variation. In r²SCAN the spin moments within atomic spheres are Mn ±3.53, Ge1 ±0.04 μB.", "The easy axis is c. Spins at right angles to it, along a, cost 0.326 meV per magnetic atom more, so K = 0.76 MJ/m³, to within about 0.03 from the k-points and how they are summed.", "In meV per magnetic atom, the energy along a less that along c is made of +0.255 from spin–orbit coupling in second variation with smearing, +0.001 from removing the smearing and +0.070 from the dipolar fields between the atoms (without a sample's shape). Half the change in each element's spin–orbit energy is Zr +0.023, Mn +0.140, Ge +0.089. That splits what two elements cause together equally between them, and would add up to the first part if second order were exact.", "Orbital moments are means over a site's atoms, projected on orthogonalised (Löwdin) atomic orbitals, in second variation, and positive where parallel to the atom's spin.", "The dipolar part is summed over the spin density of the run without spin–orbit coupling. It leaves out each atom's field on itself, taking an atom to be all the points that lie nearest to it.", "In its projected form, r²SCAN sees the spin density only along the direction that is being tested, so a tilt of the spins away from that direction has no exchange field.", "The finest k-mesh has 7,776 points. The directions' energies are summed on it by tetrahedra, which have no smearing but converge more slowly with the k-mesh. The density, the spin and orbital moments and the elements' shares have a Gaussian smearing of 0.1 eV. The PAW data and the cutoff, of 528 eV, are the defaults of the DFT code."]}, "run_times": {"this_property": ["r²SCAN single point (8 atoms, 288 k-points, spin-polarised): 30 s on 4 vCPUs (Intel Xeon).", "NumPy and SciPy, dipolar sum over the spin density: 6 s on 4 vCPUs (Intel Xeon).", "r²SCAN single point with force-theorem magnetic anisotropy, continued from the converged state, 2 runs (8 atoms, 288 k-points, spin-polarised): 4.1 min (2,304-point k-mesh for the non-self-consistent bands) and 9.4 min (7,776-point k-mesh for the non-self-consistent bands) on 4 vCPUs (Intel Xeon).", "Together these used 56 vCPU-minutes."]}}